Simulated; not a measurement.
{"title": "Selective deposition: a molecule's loss from a full layer of BuSH [butanethiol] on bare W(110), by NH₃ [ammonia]", "notation": "A star marks what is bound to the surface. Where an atom or a bond is called the face's, it may be the layer's.", "scope": "Only a few sorts of loss were searched, and “the by-product” is whatever leaves the layer. The co-reactant has to react within the layer. Any that splits elsewhere on the metal and diffuses in is left out. No other isomer of what leaves was searched.", "series": [{"series": "Selective deposition: a molecule's loss from a layer of BuSH [butanethiol] on each surface, by NH₃ [ammonia]", "what_changes": "the surface"}, {"series": "Selective deposition: a molecule's loss from a layer of each inhibitor on bare W(110), by NH₃ [ammonia]", "what_changes": "the inhibitor"}, {"series": "Selective deposition: a molecule's loss from a layer of BuSH [butanethiol] on bare W(110), by each co-reactant", "what_changes": "the co-reactant"}], "method": {"slab": "The slab was cut from the bulk crystal, with 4 atomic layers. The lowest 2 are held at the bulk's places. Its pattern was then repeated in a wider cell. It carries a layer of C₄H₉S from BuSH, held by S–W bonds (BuSH → C₄H₉S* + ½ H₂), with 9 in the cell, or 6.1 per nm². Learned potentials proposed that packing, and it's full by our own criterion. For each sort of loss up to three molecules were tried, from the half that the potential finds better held (or the nearest pairs, for a disulfide), and the easiest is given. A weaker one may go sooner, and the last ones later. For this record DFT relaxed all but the 42 held atoms of the slab's 210 (W₈₄C₃₆H₈₁S₉), in a periodic cell of 12.94 by 12.94 Å at 118° (1.48 nm²) that is 30 Å high.", "dft": "Plane-wave PAW DFT, with a cutoff of 510 eV (around which the plane waves fade out), a 2×2 mesh of k-points shifted from Γ by 0.5 and 0.5 of a step, Gaussian smearing of 0.2 eV and a dipole correction. Each gas is one molecule in a box, at the same cutoff. Structures were converged on r²SCAN+rVV10's own forces, to 0.03 eV/Å unless a doubt says otherwise, by our optimiser, in which a learned potential only chooses the next point. Each energy is then a single point with a search for lower electronic states, magnetic ones included. The values in optB88-vdW, rev-vdW-DF2 and RPBE are such single points on r²SCAN+rVV10's structures, and not those methods' own minima or saddles. RPBE has no dispersion term, so can put a state that dispersion binds, as it does a large adsorbed molecule, far too high.", "search_for_poses": "The bound state is the lowest unreacted one that the searches for reactions met, so only places near the reacting sites were tried.", "search_for_reactions": "The sorts of reaction were chosen by rule, from the molecule's groups and the face's sites. Each was searched with the potential PET-MAD (PET-MAD-S 1.6, learned from r²SCAN without spin), with D3(BJ) added, from many docked starts at a few sites of each kind, by climbing from half-made bonds and by driving them. DFT followed the likeliest paths of the likeliest sorts, going by their tops and by how firmly their products are held. A product is its own path's, and a lower one may lie at another site. A saddle has a negative curvature in DFT, and was followed down on both sides. No barrier was searched for between the gas, the bound state and a path's own start. A lower path, or another reaction altogether, may exist.", "warnings": "The optimiser's points go through the program's interface for dynamics, which can warn of a trajectory's energy whenever the search jumps to an unrelated structure. A real change of electronic state at a given structure shows against its single point, and is then listed as a doubt.", "states": "All of these are r²SCAN+rVV10's, unless a key names another method. An atom's number is its place in the cell, and a bonded neighbour is any atom within about 1.3 times the sum of the covalent radii, which at a saddle can be a mere contact. Energies count from the surface before the step, with any arriving gas far away. An imaginary wavenumber is from DFT's curvature along a direction that the optimiser's model gave, so its size is a lower limit. Where a molecule has no bound empty level, its LUMO is a state of its box. A d band's centre is taken from 10 eV below the Fermi level to 5 eV above. The dipole is the whole cell's, and is positive where its positive end is on top. Lists of vibrations hold the other atoms still, and so can give a smaller imaginary one. Positions are those of the molecule and the atoms that hold it, with the vacuum along +z."}, "known_errors": ["This method's transition states missed our check against measurements: r²SCAN+rVV10 put 18 of 19, mostly of small molecules on silicon and metals, lower against the gas than experiments do, and was off by 0.38 eV on average (76% of their mean size, or 3.7 decades in a rate at 250 °C), and rev-vdW-DF2 by 0.30 eV (59%). A second check judged r²SCAN+rVV10's mean errors by pass marks that we fixed beforehand. Its measurements are mostly of small molecules, and its desorptions mostly of weakly bound ones, near 200 K. The 55 free-energy barriers to desorption from metals were 22% off, mostly too high, which passes, but is no better than guessing one value for all (rev-vdW-DF2 was 30% off, mostly too low, and misses). Without Au and Ag r²SCAN+rVV10's error is 32%, which would miss. The 31 on bare oxides and graphite were 18% off, which passes (rev-vdW-DF2 was 29% off, and misses). The 20 prefactors of desorption were 1.5 decades off, mostly too high, which only just passes, but is no better than guessing one value for all. The 16 free-energy barriers to a first reaction on metals were 26% off, mostly too low, which misses (rev-vdW-DF2 was 26% off, mostly too low, and misses). The 14 free-energy barriers to a layer's decomposition on metals were 51% off, mostly too high, which misses, and is no better than guessing one value for all (rev-vdW-DF2 was 50% off, and misses). The worst was four times too high, in a perfect layer that left its fragments no free site, and 3 more layers gave no value. The 10 chances that a precursor reacts at a collision were 4.2 decades off, too high in 8, which misses, and is no better than guessing one value for all (rev-vdW-DF2 was 4.0 decades off, too high in 8, and misses). About half of those references are our estimates from the dose that saturates a face, whereas the calculation is for its best site. The 12 chances that H₂ or CH₄ reacts at a collision with a metal were 1.6 decades off, too high in 12, which passes (rev-vdW-DF2 was 1.0 decades off, too high in 10, and passes). The 43 full layers' densities were 27% off, which misses. On metals the outcome was right for 42 of 43 molecules that react on heating, and 18 of 27 that leave whole, which misses. Another 5 of its slowest cases hadn't ended. No rate was checked for a precursor of Mo, Ru or Hf, on a native oxide, or for any precursor on a layer.", "Outside the rates, energies are electronic ones, extrapolated to no smearing, with no zero-point, thermal or entropy terms and no spin–orbit coupling. They hold for this slab and coverage, and the slab's size wasn't varied for this case.", "The layer is one small, perfect patch, and its neighbours' rearranging adds noise to every energy. A molecule beside a gap, a step or an earlier loss may go much sooner. One that has made further bonds to the face or to its neighbours, which this layer leaves out, may go much later.", "These are calculated steps on ideal slabs, and no forecast of whether or where a film grows, even where the methods agree. A rule that we built on such steps called 22 of 50 published cases of selective deposition rightly (44%), where always saying “no selectivity” gets 25."], "doubts": ["Some of these results are doubtful; see the notes after them."], "binding": {"value": {"quantity": "adsorption energy, which is negative where it binds. With its sign turned it's the barrier to desorption, if none lies in the way of adsorption"}, "held_by": "1 bond between its N and the face's W and 1 hydrogen bond between its H and the face's S", "shortest_distances_Å": {"its N to the face's W": 2.22, "its H to the face's S": 2.33}, "states": {"the surface alone": {"bonded_neighbours_Å": {"W75": "S187 2.46, 10 W at 2.66 to 3.18", "S187": "C186 1.86, W80 2.41, W76 2.42, W75 2.46"}, "bader_charges_e": {"W75": 0.15, "S187": -0.68}, "work_function_eV": 2.52, "d_band_centres_from_the_fermi_level_eV": {"W75": -0.42}, "dipole_e_Å": 2.07}, "the free molecule": {"bonded_neighbours_Å": {"N211": "H213 1.01, H212 1.01, H214 1.01", "H214": "N211 1.01"}, "bader_charges_e": {"N211": -1.05, "H214": 0.35}, "homo_lumo_gap_eV": {"r²SCAN+rVV10": 6.23}}, "the bound molecule": {"bonded_neighbours_Å": {"W75": "N211 2.22, 10 W at 2.69 to 3.17", "S187": "C186 1.84, W80 2.39, W81 2.39, W76 2.50", "N211": "H213 1.01, H214 1.01, H212 1.01, W75 2.22", "H214": "N211 1.01"}, "bader_charges_e": {"W75": 0.31, "S187": -0.68, "N211": -1.15, "H214": 0.39, "sum over the atoms from the gas": 0.04}, "work_function_eV": 2.52, "dipole_e_Å": 2.07}}, "vibrations": {"method": "r²SCAN+rVV10, harmonic, with imaginary wavenumbers written as negative", "moving_atoms": "H3N", "zero_point_energy_less_the_reactants_eV": 0.14, "wavenumbers_per_cm": [3579, 3522, 3408, 1602, 1598, 1139, 627, 586, 417, 327, 260, 174]}, "positions_Å": "W75 4.39 10.33 12.66; W76 4.20 13.12 12.74; W80 6.93 11.42 12.60; W81 6.78 14.22 12.74; C186 6.46 12.93 16.18; S187 6.01 12.68 14.41; N211 4.29 10.39 14.88; H212 5.11 9.96 15.29; H213 3.46 9.91 15.22; H214 4.24 11.36 15.17"}, "reactions": [{"sort": "the group's replacement by the co-reactant", "equation": "C₄H₉S* + NH₃ → BuSH + NH₂*", "reacting_bonds": {"where_the_path's_search_began": "at a W atom bonded to one S and ten W, for the second molecule that was tried", "bonds_to_form": ["H212–S201"], "bonds_to_break": ["N211–H212"], "pairs_that_the_search_drew_together": ["N211–W73"], "bonds_free_to_break_or_stay": ["S201–W73", "S201–W76", "S201–W77"]}, "outcome": "One saddle was found on the path.", "values": [{"quantity": "barrier, from the bound molecule to the highest saddle"}, {"quantity": "energy of the highest saddle, from the reactants apart", "eV": {"optB88-vdW": 1.23, "rev-vdW-DF2": 1.24, "RPBE": 2.29}}, {"quantity": "reaction energy with all the products on the surface, from the reactants apart"}, {"quantity": "reaction energy with the by-product in the gas, from the reactants apart"}, {"quantity": "desorption energy of the by-product, which includes the surface's relaxation afterwards, with no barrier searched for"}], "states": [{"state": "the path's start", "is": "a minimum", "energy_eV": 0.23, "lengths_Å": {"H212–S201": 2.23, "N211–H212": 1.03, "N211–W73": 2.23, "S201–W73": 3.71, "S201–W76": 3.43, "S201–W77": 2.43}}, {"state": "the saddle", "is": "a saddle", "lengths_Å": {"H212–S201": 1.52, "N211–H212": 1.42, "N211–W73": 2.19, "S201–W73": 3.62, "S201–W76": 3.49, "S201–W77": 2.53}, "angles_deg": {"N211–H212–S201": 173, "W73–S201–H212": 41, "W76–S201–H212": 61, "W77–S201–H212": 85}, "imaginary_wavenumber_per_cm": 847, "bonded_neighbours_Å": {"W73": "N211 2.19, 10 W at 2.64 to 3.17", "W76": "S187 2.41, 10 W at 2.62 to 3.16", "W77": "S201 2.53, 10 W at 2.67 to 3.19", "S201": "H212 1.52, C200 1.83, W77 2.53", "N211": "H213 1.02, H214 1.02, W73 2.19, W72 2.43", "H212": "S201 1.52"}, "bader_charges_e": {"W73": 0.27, "W76": 0.2, "W77": 0.24, "S201": -0.4, "N211": -1.26, "H212": 0.31}, "work_function_eV": 2.47, "dipole_e_Å": 2.12, "other_bonds_since_the_reactants": "W72–N211 formed"}, {"state": "the path's end", "is": "a minimum", "lengths_Å": {"H212–S201": 1.35, "N211–H212": 2.81, "N211–W73": 2.11, "S201–W73": 3.79, "S201–W76": 3.57, "S201–W77": 2.53}, "bonded_neighbours_Å": {"W73": "N211 2.11, 10 W at 2.66 to 3.19", "W76": "S187 2.42, 10 W at 2.64 to 3.19", "W77": "S201 2.53, 10 W at 2.66 to 3.19", "S201": "H212 1.35, C200 1.83, W77 2.53", "N211": "H214 1.02, H213 1.02, W73 2.11, W72 2.22", "H212": "S201 1.35"}, "bader_charges_e": {"W73": 0.34, "W76": 0.2, "W77": 0.19, "S201": -0.04, "N211": -1.26, "H212": -0.05}, "work_function_eV": 2.38, "dipole_e_Å": 2.19, "other_bonds_since_the_reactants": "W72–N211 formed"}, {"state": "the surface after the step", "is": "a minimum", "lengths_Å": {"N211–W73": 2.13}, "bonded_neighbours_Å": {"W73": "N211 2.13, 10 W at 2.65 to 3.20", "W76": "S187 2.43, 10 W at 2.65 to 3.15", "W77": "10 W at 2.64 to 3.15", "N211": "H213 1.01, H214 1.02, W73 2.13, W72 2.20"}, "bader_charges_e": {"W73": 0.32, "W76": 0.17, "W77": 0.02, "N211": -1.28}, "work_function_eV": 2.55, "dipole_e_Å": 2.05, "other_bonds_since_the_reactants": "W72–N211 formed"}, {"state": "the leaving gas", "is": "a molecule of C₄H₁₀S", "bonded_neighbours_Å": {"S201": "H212 1.34, C200 1.82", "H212": "S201 1.34"}, "bader_charges_e": {"S201": 0.0, "H212": -0.06}, "homo_lumo_gap_eV": {"r²SCAN+rVV10": 5.48}}], "vibrations_at_its_top": {"method": "r²SCAN+rVV10, harmonic, with imaginary wavenumbers written as negative", "moving_atoms": "C4H12NS", "zero_point_energy_less_the_reactants_eV": -0.05, "wavenumbers_per_cm": [3473, 3359, 3121, 3086, 3080, 3057, 3028, 3020, 3007, 3005, 2972, 1516, 1494, 1485, 1478, 1459, 1449, 1415, 1394, 1375, 1325, 1311, 1279, 1237, 1202, 1129, 1101, 1066, 1049, 1006, 916, 873, 809, 762, 743, 660, 647, 558, 548, 477, 437, 337, 287, 247, 227, 177, 148, 147, 134, 112, 86, 72, 57, -850]}, "positions_Å": {"the saddle": "W72 7.67 0.57 12.69; W73 7.59 3.27 12.62; W76 10.28 1.62 12.60; W77 10.03 4.33 12.71; C197 9.07 3.23 19.71; C198 9.53 4.00 18.49; C199 8.43 4.16 17.46; C200 8.81 4.90 16.19; S201 10.03 3.92 15.22; H202 8.23 3.73 20.20; H203 8.73 2.22 19.43; H204 9.86 3.12 20.45; H205 10.38 3.49 18.02; H206 9.89 4.99 18.78; H207 8.03 3.17 17.20; H208 7.60 4.70 17.92; H209 9.24 5.88 16.39; H210 7.95 5.05 15.53; N211 7.77 2.18 14.51; H212 8.86 3.00 14.94; H213 6.93 2.20 15.06; H214 8.36 1.42 14.85", "the surface after the step": "W72 7.67 0.56 12.73; W73 7.60 3.29 12.67; W76 10.28 1.65 12.64; W77 10.04 4.34 12.60; N211 7.70 2.01 14.38; H213 6.88 1.94 14.97; H214 8.53 2.11 14.96"}}], "notes_on_the_results": {"doubts": ["The layer is crowded, in that its weakest molecule gains 0.6 eV less than a lone one in r²SCAN+rVV10. Any one molecule's loss can relieve that, so a fast loss may only thin the layer.", "The face has rearranged under the bound molecule, in that 1 of its W–S bonds parted. The binding includes that, and no barrier to it was searched for."]}, "run_times": ["r²SCAN+rVV10 relaxation, with the learned potential PET-MAD choosing the steps, 6 runs (199 to 214 atoms): 245 to 1,029 s each on 16 vCPUs (AMD EPYC, Intel Xeon).", "r²SCAN+rVV10 single point, with a search for lower electronic states, 9 runs (199 to 214 atoms): 1,010 to 4,102 s each on 16 vCPUs (AMD EPYC, Intel Xeon).", "r²SCAN+rVV10 relaxation of a molecule in the DFT code, with the learned potential PET-MAD choosing the steps, 2 runs (4 to 15 atoms): 13 to 40 s each on 8 vCPUs (AMD EPYC).", "r²SCAN+rVV10 single point of a molecule in the DFT code, with a search for lower electronic states, 2 runs (4 to 15 atoms): 14 to 38 s each on 8 vCPUs (AMD EPYC).", "search for the step's paths with the learned potential PET-MAD and D3(BJ) (214 atoms): 5,622 s on 32 vCPUs (AMD EPYC).", "r²SCAN+rVV10 search for saddles and their ends in the DFT code, with the learned potential PET-MAD choosing the steps (214 atoms): 6,446 s on 16 vCPUs (Intel Xeon).", "anneals by molecular dynamics, and relaxations with a learned potential, and not DFT (199 atoms): 51 s on one shared H100.", "rev-vdW-DF2 single point of a molecule in the DFT code, with a search for lower electronic states, 2 runs (4 to 15 atoms): 10 to 51 s each on 8 vCPUs (AMD EPYC, Intel Xeon).", "optB88-vdW single point of a molecule in the DFT code, with a search for lower electronic states, 2 runs (4 to 15 atoms): 10 to 52 s each on 8 vCPUs (AMD EPYC, Intel Xeon).", "RPBE single point of a molecule in the DFT code, with a search for lower electronic states, 2 runs (4 to 15 atoms): 6 to 28 s each on 8 vCPUs (AMD EPYC, Intel Xeon).", "rev-vdW-DF2 single point, with a search for lower electronic states (210 atoms): 557 s on 16 vCPUs (Intel Xeon).", "optB88-vdW single point, with a search for lower electronic states (210 atoms): 595 s on 16 vCPUs (AMD EPYC).", "RPBE single point, with a search for lower electronic states (210 atoms): 673 s on 16 vCPUs (AMD EPYC).", "rev-vdW-DF2 single points on 4 structures in the DFT code, with a search for lower electronic states (214 atoms): 8,194 s on 16 vCPUs (Intel Xeon).", "optB88-vdW single points on 4 structures in the DFT code, with a search for lower electronic states (214 atoms): 2,512 s on 16 vCPUs (AMD EPYC).", "RPBE single points on 4 structures in the DFT code, with a search for lower electronic states (214 atoms): 3,413 s on 16 vCPUs (Intel Xeon).", "r²SCAN+rVV10 force constants by finite differences in the DFT code, 7 runs (199 to 214 atoms): 1,170 to 11,606 s each on 16 vCPUs (AMD EPYC, Intel Xeon).", "r²SCAN+rVV10 force constants by finite differences in the DFT code, 2 runs (4 to 15 atoms): 52 to 531 s each on 8 vCPUs (AMD EPYC, Intel Xeon)."]}